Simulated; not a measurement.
{"formula": "Fr2VI6", "space_group": "R-3m", "property": "orbital make-up of the electronic states", "method": {"name": "r²SCAN+U+rVV10 (U = 1 eV on V), with Löwdin's projections of the states", "program": "our DFT code", "known_error": "In our tests on eleven compounds of Cr to Ni, VASP's U, which acts on other orbitals than our DFT code's, gave the d states 1 to 9 points more of the valence edge, in one made the lowest empty state another band's, and moved the d states' centre up by up to 0.4 eV and the anion's p down by up to 0.6 in the five where those were compared, while another choice of orbitals often changes a share by 10 to 60% of itself."}, "notes": ["Our DFT code projects the states on free atoms' orbitals, made orthogonal by Löwdin's method, and our own script averages over energy, so counts and shares are approximate.", "A shell's centre is the mean energy of the middle 80% of its filled states, over all its element's atoms, and its marks are the means around their 10% and 90% points. Its count includes its share of the bonds, so a formally empty shell has one too.", "Energies are from the Fermi level, and states are counted down to −17 eV. A shell may have gaps between its marks, so its centre is a mean and needn't be a level. Weight in a distant band can pull a mark far out, and the centre too.", "The U lowers the filled states of the shell that it acts on and raises the empty ones, so these figures depend on its size.", "Densities of states are of both spins, and are converged to about 5%, except beside narrow peaks and in dips. Those at the Fermi level are averaged over about 0.1 eV, so beside a steep edge they take in its tail.", "The empty d shell of Fr isn't projected on, though those of Ca, Sr and Ba are. So the other atoms' figures take in part of that weight, and can read up to about a fifth higher than they would beside one of those three.", "The rest of the states lies in shells that aren't named, such as most elements' outer s, or in no orbital, as between the atoms. Most metals' empty p shells aren't projected on, so their neighbours' counts and shares take in part of that weight.", "These states are calculated without spin–orbit coupling, which would split I 5p.", "The remaining notes are on the crystal's structure and ground state.", "Nearly all the compounds of Fr from which the hull is built are copies of like elements' compounds, so a missing competing phase is likelier than usual.", "r²SCAN+U+rVV10 can choose the wrong magnetic order, or give one to a crystal that really has none.", "With a U, an order of the d orbitals can distort a crystal far more than it really does."], "caution": "The crystal's structure or ground state is in some doubt; see the notes after the results.", "structure": {"cell": {"a": 8.103, "c": 19.728}, "sites": [["Fr", "6c", 0, 0, 0.2494], ["V", "3a", 0, 0, 0], ["I", "18h", 0.162, 0.838, 0.0806]], "relaxed_in": "r²SCAN+U+rVV10 (U = 1 eV on V)", "starting_structure": "a guess, made by putting other elements into another crystal's structure, with its cell estimated from like compounds, by learned potentials and a fit to DFT's volumes"}, "values": {"filled_shells": {"V 3d": {"electrons_per_atom": 3.5, "centre_eV": -1.49, "lower_mark_eV": -2.8, "upper_mark_eV": -0.2}, "I 5p": {"electrons_per_atom": 5.4, "centre_eV": -1.36, "lower_mark_eV": -2.8, "upper_mark_eV": -0.2}}, "states_at_the_fermi_level_per_eV_per_atom": 1.2, "mean_states_per_eV_per_atom_in_ranges_from_the_fermi_level": {"−1.5 to 0 eV": 1.45, "−0.3 to 0 eV": 1.98, "0 to 0.3 eV": 0.38, "0 to 1.5 eV": 0.15}, "shares_at_the_fermi_level_percent": {"I 5p": 88, "V 3d": 11, "the rest": 1}, "states_at_the_fermi_level_per_eV_per_atom_of_its_element": {"V 3d": 1.19, "I 5p": 1.57}}, "ground_state": {"method": "r²SCAN+U+rVV10", "program": "our DFT code", "energy_above_hull_meV_per_atom": 54, "magnetic_order": "ferromagnetic", "kind_of_order_is_decided_in_this_method": false}, "notes_on_the_results": {"notes": ["Within 1.5 eV of the Fermi level the density of states, per eV and atom and averaged over about 0.1 eV, is highest (2.12) at −0.30 eV. It stays above half of that from −1.28 to +0.03 eV. Unaveraged, it is under 0.002, as in a gap or a very light band, from about +0.24 to +1.19 eV.", "The remaining notes are on the crystal's structure and ground state.", "The crystal's structure is within 0.1 Å of space group Fm-3m.", "The crystal's relaxation began in space group Fm-3m with 9 atoms in the primitive cell, and didn't keep that symmetry.", "The magnetic order is undecided, since the lowest states are too close to rank with confidence.", "The electrons with a U may settle in several states, and this is the lowest that a search found in this cell.", "The crystal comes out as a metal with its U, which suits insulators: a U favours moments, and an order of charges or orbitals that would open a gap can be missed.", "Spin–orbit coupling takes the ground state's density of states at the Fermi level from 1.20 to 0.90 per eV per atom. So large a change may come from a sharp peak, and is then unreliable."]}, "run_times": {"this_property": ["Our DFT code, r²SCAN+U+rVV10 single point with density of states (9 atoms, 6×6×6 k-mesh, 10×10×10 k-mesh for the density of states, spin-polarised): 2.0 min on 16 vCPUs (Intel Xeon)."]}}